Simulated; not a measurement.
{"material": "GaN with Mg on 16.7% of the cation sites and Si on 16.7% of the cation sites, as a (0001) film at 0% biaxial strain", "wanted": "its permittivity, stiffness and piezoelectric constants", "series": ["GaN with 8 Mg on cation sites and 8 X on cation sites, in a cell of 48 formula units, as a film at 0% strain: the element X changes", "GaN with n Mg on cation sites and n Si on cation sites, in a cell of 48 formula units, as a film at 0% strain: the number n changes", "GaN with 8 X on cation sites and 8 Si on cation sites, in a cell of 48 formula units, as a film at 0% strain: the element X changes", "GaN with 8 Mg on cation sites and 8 Si on cation sites, in a cell of 48 formula units, as a film: the strain changes"], "method": "Plane-wave PAW DFT in our DFT code, at 0 K, in a neutral periodic cell of 48 formula units, Ga32Mg8Si8N48, with a smooth cutoff centred at 570 eV (510 in HSE06). Structures were searched with the learned potential PET-MAD, and relaxed on the forces of r²SCAN+rVV10. The cations are in one fixed quasi-random arrangement. The film is a bulk cell with no surfaces, whose plane is held at this strain from the same composition's stress-free wurtzite phase (positive is tensile). Its height is free. Values in r²SCAN, PBEsol and LDA are each relaxed again in that functional, on its own lattice. Gaps are between the last filled and the first empty level on four k-points that include Γ, after a search for lower electronic states, and HSE06's are on the r²SCAN+rVV10 structures. Optical permittivities and Born charges are by perturbation theory, on k-points that our DFT code refines. The ions' harmonic response, the stiffness and the Berry phases are by finite differences on a shifted 2×2×2 k-mesh.", "definitions": "Permittivities are relative and at fixed strain, stiffnesses are at fixed field, and piezoelectric constants are the proper ones. All are those of one domain, with no part from moving walls, hopping defects or a change of phase. Axis 3 is c, from a cation to the anion that it bonds along c, and the tensors are averaged about it. d33f = e33/C33 and e31f = e31 − e33·C13/C33 are a clamped film's, kt² = e33²/(e33² + ε₀·ε33·C33), and the sound speed is the longitudinal one at open circuit. Stiffnesses are the slopes of the stress in the strained state, and C13 is that of σ3. The effective polar frequency is that at which one vibration with all the Born charges' strength would give the ions' part of the permittivity. The shifts are means along axis 3, for a field or a strain along it, and linearity is tested only there. Coordinations are Hoppe's effective ones.", "known_errors": ["Mean errors of r²SCAN+rVV10 against measurements at room temperature, with marks that were set beforehand: undoped wurtzites' stiffness, 5% on 15 values (mark 10%); undoped wurtzites' piezoelectric constants, 17% on 6 values (mark 20%); undoped wurtzites' static permittivity, 8% on 5 values (mark 15%); d33 in wurtzite alloys other than AlScN, 57% on 4 values (mark 30%), which misses; their gain in d33, 37% on 6 changes with doping (mark 50%); wurtzites' optical permittivity, 12% on 11 values (mark 10%) and 37% on 5 changes with doping (mark 50%), which misses.", "For GaN alone, the sizes were off by these amounts: static permittivity +0 to +1% (2 values); stiffness −2 to +5% (5 values); optical permittivity +1% (1 value).", "Most alloys' measured values are films' or resonators', and laboratories differ by up to about half, so that error may not all be the method's. Strained films, GaN's piezoelectric constants and hosts other than AlN, GaN and ZnO weren't checked against measurements.", "Against denser k-meshes, in three alloys, the semilocal permittivities, stiffnesses and e33 moved by 0.2% at most, and the shears' e by under 2%.", "In 8 polar cells VASP, along our DFT code's patterns of shifts, differed on average by 12.6% in the ions' part of ε33, 1.2% in e33 and 0.3% in C33.", "In 12 nitride alloys, the standard deviation between two or three quasi-random arrangements was 0 to 8% in e33, 1 to 12% in d33f and 0 to 5% in ε33."], "phases": {"wurtzite": {"static_permittivity_33": {"r²SCAN+rVV10": 10.46, "r²SCAN": 10.56, "PBEsol": 11.14, "LDA": 10.71}, "static_permittivity_11": {"r²SCAN+rVV10": 9.47, "r²SCAN": 9.54, "PBEsol": 10.07, "LDA": 9.71}, "optical_permittivity_33": {"r²SCAN+rVV10": 5.19, "r²SCAN": 5.17, "PBEsol": 5.66, "LDA": 5.49}, "optical_permittivity_11": {"r²SCAN+rVV10": 5.03, "r²SCAN": 5.01, "PBEsol": 5.47, "LDA": 5.31}, "e33_C_per_m2": {"r²SCAN+rVV10": 0.92, "r²SCAN": 0.85, "PBEsol": 0.9, "LDA": 0.97}, "e31_C_per_m2": {"r²SCAN+rVV10": -0.45, "r²SCAN": -0.42, "PBEsol": -0.45, "LDA": -0.49}, "e15_C_per_m2": {"r²SCAN+rVV10": -0.31, "r²SCAN": -0.28, "PBEsol": -0.3, "LDA": -0.33}, "d33f_pm_per_V": {"r²SCAN+rVV10": 2.55, "r²SCAN": 2.39, "PBEsol": 2.67, "LDA": 2.69}, "e31f_C_per_m2": {"r²SCAN+rVV10": -0.7, "r²SCAN": -0.65, "PBEsol": -0.7, "LDA": -0.76}, "thickness_coupling_kt2_percent": {"r²SCAN+rVV10": 2.5, "r²SCAN": 2.1, "PBEsol": 2.4, "LDA": 2.7}, "C33_GPa": {"r²SCAN+rVV10": 360, "r²SCAN": 356, "PBEsol": 339, "LDA": 362}, "C11_GPa": {"r²SCAN+rVV10": 344, "r²SCAN": 341, "PBEsol": 322, "LDA": 343}, "C12_GPa": {"r²SCAN+rVV10": 130, "r²SCAN": 126, "PBEsol": 123, "LDA": 132}, "C13_GPa": {"r²SCAN+rVV10": 99, "r²SCAN": 96, "PBEsol": 94, "LDA": 102}, "C44_GPa": {"r²SCAN+rVV10": 95, "r²SCAN": 95, "PBEsol": 88, "LDA": 92}, "sound_speed_along_c_km_per_s": {"r²SCAN+rVV10": 8.45, "r²SCAN": 8.42, "PBEsol": 8.22, "LDA": 8.4}, "gap_eV": {"r²SCAN+rVV10": 2.13, "r²SCAN": 2.13, "PBEsol": 1.62, "LDA": 1.84, "HSE06": 3.03}, "lattice_constants_A": {"r²SCAN+rVV10": [3.165, 5.125], "r²SCAN": [3.171, 5.134], "PBEsol": [3.172, 5.138], "LDA": [3.143, 5.093]}, "what_explains_them_in_r²SCAN+rVV10": {"c_over_a": 1.619, "mean_u": 0.3781, "least_and_most_buckling_of_a_column_A": [0.52, 0.77], "volume_per_cation_site_A3": 22.23, "density_g_per_cm3": 5.172, "by_element": {"Ga": {"coordination": 3.9, "bond_A": 1.938, "bader_charge_e": 1.66, "born_charge_11_33_e": [2.63, 2.76], "shift_against_N_pm_per_MV_per_cm": 0.26, "shift_against_N_pm_per_percent_of_strain": 0.82}, "Mg": {"coordination": 3.9, "bond_A": 2.033, "bader_charge_e": 1.7, "born_charge_11_33_e": [1.87, 2.0], "shift_against_N_pm_per_MV_per_cm": 0.25, "shift_against_N_pm_per_percent_of_strain": 1.33}, "Si": {"coordination": 3.9, "bond_A": 1.773, "bader_charge_e": 3.14, "born_charge_11_33_e": [3.15, 3.23], "shift_against_N_pm_per_MV_per_cm": 0.16, "shift_against_N_pm_per_percent_of_strain": 0.49}, "N": {"coordination": 3.7, "bond_A": 1.904, "bader_charge_e": -1.91, "born_charge_11_33_e": [-2.59, -2.71]}}, "mean_stress_in_the_plane_GPa": 0.0, "effective_polar_frequency_11_33_per_cm": [563, 540], "ions'_part_of_the_permittivity_33": {"linear": 5.27, "between fields of ±1 MV/cm": 5.27}, "with_the_ions_clamped": {"e33_C_per_m2": -0.71, "C33_GPa": 461}, "ions'_part_of_e33_C_per_m2": {"linear": 1.63, "between strains of ±0.5%": 1.63}}}}, "changes": {"from": "GaN with Mg on 16.7% of the cation sites and Si on 16.7% of the cation sites, stress-free", "the wurtzite phase's static permittivity along c": {"r²SCAN+rVV10": 0.0, "r²SCAN": 0.0, "PBEsol": 0.0, "LDA": 0.01, "methods_agree_on_the_sign": "too close to tell"}, "the wurtzite phase's e33, in C/m²": {"r²SCAN+rVV10": 0.0, "r²SCAN": 0.0, "PBEsol": 0.0, "LDA": 0.0, "methods_agree_on_the_sign": "too close to tell"}, "the wurtzite phase's d33 with its plane clamped, in pm/V": {"r²SCAN+rVV10": 0.0, "r²SCAN": 0.01, "PBEsol": 0.0, "LDA": 0.0, "methods_agree_on_the_sign": "too close to tell"}, "the wurtzite phase's thickness coupling kt², in %": {"r²SCAN+rVV10": 0.0, "r²SCAN": 0.0, "PBEsol": 0.0, "LDA": 0.0, "methods_agree_on_the_sign": "too close to tell"}, "the wurtzite phase's C33, in GPa": {"r²SCAN+rVV10": 0, "r²SCAN": 0, "PBEsol": 0, "LDA": 0, "methods_agree_on_the_sign": "too close to tell"}}, "r²SCAN+rVV10_structure_of_the_wurtzite_phase": {"cell_A": [[9.494, 0.0, 0.0], [0.0, 10.963, 0.0], [0.0, 0.0, 10.249]], "fractional_positions": {"Ga": "0.9984 0.9927 0.9995; 0.1710 0.2486 0.0018; 0.0031 0.1653 0.2504; 0.0028 0.9965 0.5023; 0.1714 0.2511 0.5032; 0.0025 0.1660 0.7500; 0.1670 0.4175 0.7448; 0.9944 0.6661 0.2474; 0.1695 0.9158 0.2499; 0.0048 0.5004 0.5009; 0.0015 0.6665 0.7482; 0.1675 0.9111 0.7493; 0.3318 0.1636 0.2480; 0.4966 0.4195 0.2519; 0.4962 0.2498 0.5043; 0.3310 0.5025 0.0027; 0.4987 0.7479 0.9959; 0.5028 0.9209 0.2518; 0.5049 0.7540 0.5006; 0.5002 0.9137 0.7536; 0.8360 0.2523 0.9992; 0.6653 0.1695 0.2493; 0.6650 0.0029 0.5032; 0.8354 0.2478 0.5005; 0.6622 0.1715 0.7504; 0.8351 0.4172 0.7475; 0.6671 0.4985 0.0001; 0.8273 0.9181 0.2532; 0.6658 0.4999 0.5008; 0.8341 0.7530 0.5028; 0.6671 0.6656 0.7499; 0.8338 0.9201 0.7539", "Mg": "0.1658 0.4154 0.2479; 0.3336 0.9980 0.9915; 0.3335 0.9981 0.5040; 0.3371 0.1662 0.7517; 0.4994 0.4184 0.7476; 0.3330 0.6701 0.7438; 0.6648 0.0050 0.9953; 0.8288 0.7509 0.9970", "Si": "0.0012 0.5001 0.0006; 0.1703 0.7417 0.9996; 0.1600 0.7485 0.4968; 0.4980 0.2569 0.0019; 0.3356 0.6622 0.2499; 0.3263 0.4984 0.5022; 0.8342 0.4195 0.2479; 0.6679 0.6645 0.2552", "N": "0.9986 0.9949 0.1911; 0.1655 0.2440 0.1872; 0.0029 0.1654 0.4388; 0.1765 0.4248 0.4446; 0.0031 0.9996 0.6893; 0.1607 0.2542 0.6899; 0.0028 0.1649 0.9415; 0.1540 0.4236 0.9470; 0.9799 0.4985 0.1765; 0.1796 0.7372 0.1805; 0.0093 0.6694 0.4370; 0.1605 0.8947 0.4369; 0.9992 0.5016 0.6877; 0.1570 0.7484 0.6651; 0.0194 0.6538 0.9502; 0.1573 0.8887 0.9435; 0.3339 0.9950 0.1934; 0.5011 0.2569 0.1792; 0.3338 0.1734 0.4340; 0.4848 0.4305 0.4408; 0.3310 0.9906 0.7010; 0.5062 0.2505 0.6836; 0.3488 0.1838 0.9514; 0.4973 0.4117 0.9552; 0.3385 0.5152 0.1931; 0.5013 0.7309 0.2036; 0.3163 0.6610 0.4294; 0.5081 0.9128 0.4363; 0.3262 0.5009 0.6686; 0.5098 0.7492 0.6819; 0.3206 0.6684 0.9462; 0.5028 0.9057 0.9390; 0.6677 0.0047 0.1937; 0.8330 0.2680 0.1924; 0.6668 0.1728 0.4363; 0.8383 0.4198 0.4208; 0.6681 0.0033 0.6916; 0.8354 0.2512 0.6896; 0.6555 0.1910 0.9447; 0.8489 0.4265 0.9423; 0.6789 0.5055 0.2013; 0.8163 0.7429 0.2010; 0.6690 0.6640 0.4264; 0.8338 0.9176 0.4422; 0.6772 0.5028 0.6836; 0.8359 0.7500 0.6913; 0.6574 0.6570 0.9380; 0.8377 0.9203 0.9361"}}, "run_times": ["one phase's search with PET-MAD, and its r²SCAN+rVV10 relaxations in our DFT code, 2 runs (96 atoms): 163 to 224 s each on 8 vCPUs (AMD EPYC).", "one phase's r²SCAN+rVV10 relaxations in our DFT code as a clamped film, with starts and steps from PET-MAD (96 atoms): 95 s on 8 vCPUs (AMD EPYC).", "r²SCAN+rVV10 relaxations and responses to fields and strains, for 1 phase, in our DFT code (96 atoms): 3,052 s on 16 vCPUs (AMD EPYC).", "the phases relaxed again in r²SCAN, in our DFT code, with steps from PET-MAD (96 atoms): 73 s on 8 vCPUs (AMD EPYC).", "r²SCAN relaxations and responses to fields and strains, for 1 phase, in our DFT code (96 atoms): 5,197 s on 16 vCPUs (Intel Xeon).", "the phases relaxed again in PBEsol, in our DFT code, with steps from PET-MAD (96 atoms): 45 s on 8 vCPUs (AMD EPYC).", "PBEsol relaxations and responses to fields and strains, for 1 phase, in our DFT code (96 atoms): 3,312 s on 16 vCPUs (Intel Xeon).", "the phases relaxed again in LDA, in our DFT code, with steps from PET-MAD (96 atoms): 84 s on 8 vCPUs (AMD EPYC).", "LDA relaxations and responses to fields and strains, for 1 phase, in our DFT code (96 atoms): 6,128 s on 16 vCPUs (Intel Xeon).", "HSE06 single points in our DFT code, with a search for lower electronic states (96 atoms): 12 s on one H100."]}